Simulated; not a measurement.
{"formula": "GdPdBi", "space_group": "F-43m", "property": "the elastic constants, and the bulk, shear and Young's moduli", "method": {"name": "small strains, starting from the crystal as relaxed in r²SCAN", "program": "our DFT code", "run_in": "r²SCAN", "as_run": ["Our DFT code strained the relaxed crystal, in r²SCAN."], "in_general": "The cell is strained slightly along each independent direction, its atoms are relaxed, and the elastic constants are read from the stresses, in the ground state's own method and magnetic order. The moduli are Hill's means for a dense polycrystal at 0 K. They say how a perfect crystal gives at first, and nothing of when it yields or breaks. Our DFT code, VASP or ABINIT gives the forces and stresses, and our own scripts fit the constants to them. Outside our DFT code they also relax the atoms, and they correct VASP's stress for its cutoff."}, "notes": ["Our DFT code strained the relaxed crystal, in r²SCAN."], "values": {"bulk_modulus_in_GPa": 84, "shear_modulus_in_GPa": 40, "Young's_modulus_in_GPa": 104}, "structure": {"cell": {"a": 6.729}, "sites": [["Gd", "4a", 0, 0, 0], ["Pd", "4c", 0.25, 0.25, 0.25], ["Bi", "4b", 0.5, 0.5, 0.5]], "relaxed_in": "r²SCAN", "starting_structure": "a calculated one from the Materials Project"}, "notes_on_the_results": {"notes": ["Elastic constants in GPa (atoms relaxed under strains of about 1%, averaged over magnetic domains): C₁₁ = 138, C₁₂ = 57.7, C₄₄ = 40.7.", "A polycrystal, by Hill's mean: bulk modulus 84.3 GPa, shear modulus 40.4 GPa, Young's modulus 104 GPa, Poisson's ratio 0.29."]}, "run_times": {"this_calculation": ["Our DFT code, r²SCAN relaxation in a fixed cell for the elastic constants, 5 runs (6 atoms, 14×14×14 k-mesh, spin-polarised): from 1.9 min (3 steps) to 14 min (4 steps) on 16 vCPUs, summing to 42 min."]}}